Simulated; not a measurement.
{"formula": "Y3Rh9Sn3Si2", "space_group": "P-62m", "property": "plasma frequency and Fermi velocity", "method": {"name": "r²SCAN", "program": "The DFT code and BoltzTraP2 26.3.1", "known_error": "In our tests on 28 metals, its plasma frequencies missed the measured ones by 13% in the median and were mostly too high, most of all in the magnets Fe and FeSn, at 1.7 and 2.6 times the measured."}, "notes": ["BoltzTraP2 interpolated the bands from 196 irreducible k-points. The sums over the Fermi surface are at 300 K, without spin–orbit coupling. The plasma frequency is Drude's, unscreened. All electrons are taken to have one mean free path λ, which isn't calculated. Correlations that make electrons heavier are left out."], "values": {"plasma_frequency_eV": 2.38, "rms_fermi_velocity_1e5_m_per_s": 4.43, "resistivity_times_mean_free_path_1e-16_ohm_m2": 42.3, "lowest_plasma_frequency_eV": 1.34, "highest_plasma_frequency_eV": 3.66, "resistivity_times_mean_free_path_along_best_axis_1e-16_ohm_m2": 18.9, "resistivity_times_mean_free_path_along_worst_axis_1e-16_ohm_m2": 112}, "structure": {"cell": {"a": 9.755, "c": 3.484}, "sites": [["Y", "3f", 0.3989, 0, 0], ["Rh", "3g", 0.1636, 0, 0.5], ["Rh", "6k", 0.1847, 0.7018, 0.5], ["Sn", "3f", 0.7596, 0, 0], ["Si", "2c", "1/3", "2/3", 0]], "relaxed_in": "r²SCAN", "starting_structure": "a calculated one from the Materials Cloud three-dimensional crystals database, as copied in the data set Massive Atomic Diversity"}, "ground_state": {"method": "r²SCAN", "program": "dft", "energy_above_hull_meV_per_atom": 0, "magnetic_order": "none"}, "notes_on_the_results": {"notes": ["The plasma frequency is 1.34 eV in the ab plane and 3.66 along c, with a root mean square of 2.38. On their own k-mesh, these sums have 0.19 states per eV and atom at the Fermi level.", "The resistivity times λ is 112 × 10⁻¹⁶ Ω m² in the ab plane and 18.9 along c, with a harmonic mean of 42.3."]}, "run_times": {"this_property": ["r²SCAN single point with band energies, 5 runs (17 atoms, 176 k-points): from 17 s (bands at 35 k-points) to 65 s (bands at 320 k-points) on 16 vCPUs (AMD EPYC), summing to 3.5 min.", "BoltzTraP2, band interpolation and Boltzmann transport, 3 runs (17 atoms): from 3 s (9 bands, 35 irreducible k-points) to 4 s (11 bands, 196 irreducible k-points) on 4 vCPUs (Intel Xeon), summing to 10 s.", "Together these used 56 vCPU-minutes."]}}